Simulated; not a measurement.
{"formula": "Ba4AlNbO8", "space_group": "P2_1/c", "property": "electric field gradients and quadrupole couplings", "method": {"name": "r²SCAN", "program": "dft", "known_error": "In our tests on 74 crystals, 83 quadrupole couplings of various elements lay typically 10% from the measured ones, and within 25% four times in five, though small ones can be far off."}, "notes": ["The gradients are for atoms at rest. Vzz is the tensor's principal value of largest size. A coupling is the size of eQVzz/h, for the isotope's tabulated quadrupole moment Q (Stone, IAEA, INDC(NDS)-0833, 2021). A site's number counts its element's sites in the structure's order.", "The remaining notes are on the crystal's structure and ground state.", "In a wide-gap oxide of Ti, V, Nb, Ta, Mo or W, the gap in r²SCAN is typically 0 to 15% below the measured edge of absorption, by our tests."], "caution": "Some of these results are doubtful; see the notes after them.", "structure": {"cell": {"a": 7.49, "b": 6.034, "c": 20.695, "beta": 98.15}, "sites": [["Ba", "4e", 0.0146, 0.2458, 0.3636], ["Ba", "4e", 0.2074, 0.2244, 0.0462], ["Ba", "4e", 0.3541, 0.7256, 0.2883], ["Ba", "4e", 0.4665, 0.7405, 0.0946], ["Al", "4e", 0.2296, 0.7201, 0.9392], ["Nb", "4e", 0.1556, 0.2404, 0.2111], ["O", "4e", 0.0021, 0.5068, 0.2491], ["O", "4e", 0.0523, 0.7381, 0.3707], ["O", "4e", 0.1536, 0.6952, 0.5128], ["O", "4e", 0.2633, 0.0679, 0.4449], ["O", "4e", 0.2772, 0.0287, 0.6687], ["O", "4e", 0.2833, 0.0105, 0.175], ["O", "4e", 0.3136, 0.2412, 0.7917], ["O", "4e", 0.4241, 0.6487, 0.4196]], "relaxed_in": "r²SCAN", "starting_structure": "a guess, made by putting other elements into another crystal's structure, and relaxing or resizing it with learned potentials"}, "values": {"sites": {"Ba1": {"Vzz_1e21_V_per_m2": -12.6, "asymmetry": 0.24, "isotope": "137Ba", "quadrupole_coupling_size_MHz": 71.7, "highest_NQR_line_MHz": 36.2}, "Ba2": {"Vzz_1e21_V_per_m2": 12.1, "asymmetry": 0.56, "isotope": "137Ba", "quadrupole_coupling_size_MHz": 69.0, "highest_NQR_line_MHz": 36.3}, "Ba3": {"Vzz_1e21_V_per_m2": -9.33, "asymmetry": 0.47, "isotope": "137Ba", "quadrupole_coupling_size_MHz": 53.2, "highest_NQR_line_MHz": 27.6}, "Ba4": {"Vzz_1e21_V_per_m2": -11.1, "asymmetry": 0.6, "isotope": "137Ba", "quadrupole_coupling_size_MHz": 63.2, "highest_NQR_line_MHz": 33.5}, "Al": {"Vzz_1e21_V_per_m2": 1.61, "asymmetry": 0.86, "Vzz_axis": "towards a neighbouring O", "isotope": "27Al", "quadrupole_coupling_size_MHz": 5.7, "highest_NQR_line_MHz": 1.54}, "Nb": {"Vzz_1e21_V_per_m2": 3.36, "asymmetry": 0.64, "isotope": "93Nb", "quadrupole_coupling_size_MHz": 26.0, "highest_NQR_line_MHz": 4.19}, "O1": {"Vzz_1e21_V_per_m2": 2.07, "asymmetry": 0.84, "isotope": "17O", "quadrupole_coupling_size_MHz": 1.28, "highest_NQR_line_MHz": 0.349}, "O2": {"Vzz_1e21_V_per_m2": 2.53, "asymmetry": 0.41, "isotope": "17O", "quadrupole_coupling_size_MHz": 1.57, "highest_NQR_line_MHz": 0.456}, "O3": {"Vzz_1e21_V_per_m2": 2.48, "asymmetry": 0.29, "isotope": "17O", "quadrupole_coupling_size_MHz": 1.54, "highest_NQR_line_MHz": 0.453}, "O4": {"Vzz_1e21_V_per_m2": 1.63, "asymmetry": 0.67, "isotope": "17O", "quadrupole_coupling_size_MHz": 1.01, "highest_NQR_line_MHz": 0.282}, "O5": {"Vzz_1e21_V_per_m2": -1.19, "asymmetry": 0.66, "isotope": "17O", "quadrupole_coupling_size_MHz": 0.737, "highest_NQR_line_MHz": 0.206}, "O6": {"Vzz_1e21_V_per_m2": 1.22, "asymmetry": 0.71, "isotope": "17O", "quadrupole_coupling_size_MHz": 0.754, "highest_NQR_line_MHz": 0.209}, "O7": {"Vzz_1e21_V_per_m2": -1.6, "asymmetry": 0.15, "isotope": "17O", "quadrupole_coupling_size_MHz": 0.993, "highest_NQR_line_MHz": 0.297}, "O8": {"Vzz_1e21_V_per_m2": 0.96, "asymmetry": 0.21, "isotope": "17O", "quadrupole_coupling_size_MHz": 0.594, "highest_NQR_line_MHz": 0.177}}}, "ground_state": {"method": "r²SCAN", "program": "dft", "energy_above_hull_meV_per_atom": 0, "magnetic_order": "none"}, "notes_on_the_results": {"notes": ["By Löwdin's projections, Al's p orbital along the axis of Vzz holds 0.44 electrons, and the two across it 0.45 each on average. These counts move charge from anions to cations, so they compare only between sites with like neighbours, and to about 0.03 electron. In our tests an imbalance of under 0.2 electron followed the gradient poorly.", "Where the asymmetry is near 1, Vzz's sign and axis say little."]}, "run_times": {"this_property": ["r²SCAN single point with electric field gradients (56 atoms, 50 k-points): 35 s on 16 vCPUs (AMD EPYC).", "r²SCAN single point (56 atoms, 50 k-points): 63 s on 16 vCPUs (AMD EPYC).", "Together these used 26 vCPU-minutes."]}}